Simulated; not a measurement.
{"formula": "ScVO2(SeO3)2", "space_group": "P2_1/c", "property": "point defect", "of": {"defect": "N on O's site", "site": ["O", "4e", 0.4956, 0.5723, 0.9694]}, "method": {"name": "HSE06 supercell at one k-point, with the atoms held where r²SCAN left them after a search in PBEsol, and corrected for its size", "program": "VASP 6.6.1, with our DFT code for the band gap and the permittivities, and pydefect 0.10.1 for the correction"}, "notes": ["Only the nearest neighbours are listed, so longer bonds may be left out.", "The remaining notes are on the crystal's structure and ground state.", "A real form can lie above another if it is made at high pressure or temperature. DFT can also misrank two forms, as r²SCAN puts rutile above anatase, and hcp Co above bcc.", "In our tests on thirteen oxides of pentavalent V, the gap in r²SCAN was from 13% narrower than the measured one to 30% wider, and more often wider."], "caution": "Some of these results are doubtful; see the notes after them.", "structure": {"cell": {"a": 6.621, "b": 15.919, "c": 6.683, "beta": 92.87}, "sites": [["Sc", "4e", 0.0584, 0.1983, 0.3555], ["V", "4e", 0.3314, 0.0166, 0.3152], ["Se", "4e", 0.0417, 0.1049, 0.851], ["Se", "4e", 0.4338, 0.684, 0.9731], ["O", "4e", 0.0247, 0.1766, 0.0361], ["O", "4e", 0.07, 0.1818, 0.6776], ["O", "4e", 0.1205, 0.0688, 0.3676], ["O", "4e", 0.2088, 0.5809, 0.6926], ["O", "4e", 0.2511, 0.6836, 0.1374], ["O", "4e", 0.37, 0.2177, 0.3828], ["O", "4e", 0.4242, 0.0618, 0.1301], ["O", "4e", 0.4956, 0.5723, 0.9694]], "relaxed_in": "r²SCAN", "starting_structure": "a measured one from the Crystallography Open Database"}, "values": {"host_band_gap_eV": 3.96, "stable_charges": [2, 1, 0, -1], "transition_levels": [{"charges": "+2/+1", "above_valence_band_eV": 0.47, "below_conduction_band_eV": 3.49}, {"charges": "+1/0", "above_valence_band_eV": 0.87, "below_conduction_band_eV": 3.08}, {"charges": "0/-1", "above_valence_band_eV": 1.58, "below_conduction_band_eV": 2.37}]}, "ground_state": {"method": "r²SCAN", "program": "our DFT code", "energy_above_hull_meV_per_atom": 7, "magnetic_order": "none"}, "notes_on_the_results": {"notes": ["Charges from +3 to −1 were calculated, in a supercell of 96 atoms whose images lie 9.2 Å apart. There, at one mean-value k-point, away from Γ, VASP relaxed 18 defect structures with PBEsol, and then, with r²SCAN, the best at each charge that the defect held. A relaxation stops, often at its first step in the second functional, once it is predicted to gain under 4 meV more in the first or 8 meV in the second, and that gain is counted. One that runs out of steps may have up to 50 meV left. The size correction (after Kumagai and Oba) uses a static permittivity of 7.0 to 10.4 by axis. Of three sites it is on the one that is lowest at a charge of −1, by 0.93 and 1.06 eV in PBEsol. Its other charges were started only there, and on another site its levels may differ. Of the eight sites that O has, only three were calculated.", "VASP then ran HSE06 on five of the defect's structures and on the perfect cell, with the atoms held. Those are the states that were stable in r²SCAN or might become so, and the hybrid hasn't tested any other charge. The valence-band top is the perfect cell's highest level, moved by r²SCAN's step from its k-point to the true top, and the gap of 4.0 eV is HSE06's by our DFT code.", "As the Fermi level rises through the gap, the defect's charge goes from +2 to +1, then 0, then −1. (+2/+1) lies 0.47 eV above the valence-band top and 3.49 eV below the conduction-band bottom. (+1/0) lies 0.87 eV above the valence-band top and 3.08 eV below the conduction-band bottom. (0/−1) lies 1.58 eV above the valence-band top and 2.37 eV below the conduction-band bottom.", "Counting from the valence-band top, the study from r²SCAN's energies, in the same gap, has (+2/+1) at 0.50 eV; (+1/0) at 0.84 eV; (0/−1) at 1.57 eV.", "At a charge of −1, it has 1 Se at 1.78 Å and 2 V at 1.93 to 1.98 Å, where O had 1 Se at 1.83 Å and 2 V at 2.00 to 2.03 Å. At a charge of 0, with one unpaired electron and 56% of the atoms' spin on one N, it has 1 Se at 1.87 Å and 2 V at 2.01 to 2.07 Å, where O had 1 Se at 1.83 Å and 2 V at 2.00 to 2.03 Å. At a charge of +1, it has 1 O at 1.46 Å, 2 V at 1.96 to 2.04 Å and 1 Se at 1.99 Å, where O had 1 Se at 1.83 Å and 2 V at 2.00 to 2.03 Å, and one O atom has moved 1.6 Å off its site. At a charge of +2, with one unpaired electron and 74% of the atoms' spin on one N and one O, it has 1 O at 1.35 Å and 2 V at 1.94 to 2.01 Å, where O had 1 Se at 1.83 Å and 2 V at 2.00 to 2.03 Å (of which 1 Se is now 3.27 Å away), and lies 1.1 Å off the site, and 2 O atoms have moved 0.6 to 0.8 Å off their sites.", "At a charge of +3, HSE06 leaves a force of 2.0 eV/Å, net of any in the perfect cell, on an atom of a localised state that misses being stable by 0.30 eV, so that state might gain up to some tenths of an eV by relaxing.", "In the study in r²SCAN, the last hole at a charge of +2 is bound hardly more deeply, if at all, than one that traps itself in the perfect crystal, which gains 0.47 eV with its self-interaction avoided. So it may belong or pass to the host, and that charge may not be stable. In such a compound of V, HSE06's gap may be too wide as well as too narrow, and the levels' depths err with it.", "The remaining notes are on the crystal's structure and ground state.", "The crystal lies 7 meV per atom above another structure of this formula, a measured one (COD 4336278) in space group P2_1/c too but with its atoms arranged differently."], "on_the_method": {"known_error": "Only two deep acceptors' levels were checked, which were 0.06 and 0.13 eV deeper than measured."}}, "run_times": {"this_property": ["Our DFT code, r²SCAN single point (48 atoms, 16 k-points): 14 s on 16 vCPUs (AMD EPYC).", "Our DFT code, HSE06 single point with band energies (48 atoms, 16 k-points, bands at 1 k-point): 7.8 min on 32 vCPUs (AMD EPYC).", "Our DFT code, r²SCAN single point with band energies (48 atoms, 30 k-points, bands at 4 k-points): 20 s on 16 vCPUs (AMD EPYC).", "Our DFT code, r²SCAN DFPT Γ-point phonons, permittivity and Born charges with their ground state (48 atoms, 24 k-points, further k-points of its own for the field's response): 5.2 min on 16 vCPUs (AMD EPYC).", "pydefect, finite-size charge corrections, 23 runs: 2 to 4 s each on 4 vCPUs, summing to 74 s.", "Its runs, timed or not, include those on the perfect crystal, and the semilocal search for the defect's structures."]}}